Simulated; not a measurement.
{"title": "the first reaction of H• near the Ge–Si back bond of (*Ge)(*Si)GeH₂, on Si₀.₅Ge₀.₅(100)-(2×1), with one H on each dimer atom (after 1 H₂), at site 5", "sort": "an etchant's first reaction at a bond", "process": "chemical etching, by neutral molecules or atoms in a vacuum, with no ions, light or solvent", "equation": "the surface + H(g) → H (on its neighbour Si43), with none of the surface's bonds parted", "notation": "A star marks an atom that is bound to the rest of the solid, a dot a dangling bond, and (g) one molecule or atom in the gas.", "surface": "Si₀.₅Ge₀.₅(100)-(2×1), with one H on each dimer atom. The surface had already been through (*Ge)(*Si)(*SiH)GeH + H₂(g) → (*Ge)(*Si)GeH₂ + *SiH₂. Each earlier step gave the lowest such product that a search found, whatever its barrier.", "molecules": ["H, hydrogen atom"], "method": {"slab": "The slab was cut from the bulk crystal, with 7 atomic layers and an H-capped back. The lowest 2 layers and their H are held. For this record DFT relaxed all but the 32 held atoms of the slab's 82 (Ge₂₈Si₂₈H₂₆), in a periodic cell of 11.07 by 11.07 Å at 90° (1.22 nm²) that is 25 Å high. The cell's sides and the held atoms' places were set beforehand, with our DFT code, another plane-wave PAW code.", "dft": "Plane-wave PAW DFT in VASP 6.6.1, with a cutoff of 500 eV, a 2×2 mesh of k-points shifted from Γ by 0.5 and 0.5 of a step, Gaussian smearing of 0.01 eV and a dipole correction. Each gas is one molecule in a box, at the same cutoff. The PAW datasets are VASP's Ge_GW, Ge_d, H_GW and Si, whose projectors are applied in real space on slabs. Of an element's two, the one with the d shell as valence is for its atoms in the bonds that the search named, those that leave, those bound to N, O or F before the step, and a gas's. Structures were converged on r²SCAN+rVV10's own forces, to 0.03 eV/Å unless a doubt says otherwise, by our optimiser, in which a learned potential only chooses the next point. Each energy is then a single point from a fresh start, with its total moment held at a whole number. Where a closed shell on a slab had orbitals that polarise easily, or a narrow gap, a start with opposed moments was tried too, and a triplet if that won, if the gap was narrow or, in r²SCAN+rVV10, if one atom had filled and empty levels close together. A molecule with a small gap was tried at other total moments. Other methods began from r²SCAN+rVV10's moments, and on a slab kept an open shell's total. The lowest state is given, and that search can miss a lower one. The values in HSE06-D3(BJ), rev-vdW-DF2 and RPBE are such single points on r²SCAN+rVV10's structures, and not those methods' own minima or saddles. RPBE has no dispersion term, so can put a state that dispersion binds, as it does a large adsorbed molecule, far too high. Short launches in RPBE start each run, seed its spins, and print the charges of r²SCAN+rVV10's orbitals, which they then hold still. Their energies and forces, of which VASP can warn, aren't used. HSE06's exact exchange is on VASP's coarser grid (PRECFOCK = Fast), which by an estimate puts about 1% of such cases off by 0.02 to 0.05 eV, or over 10% of a small value.", "search": "Paths were searched with the potential PET-MAD (PET-MAD-S 1.6, learned from r²SCAN without spin), with D3(BJ) added. From 2 choices of reacting atoms it relaxed 80 poses with the bonds half made, tried to climb from 4 of them to saddles, and drove the bonds from 10 other starts, and found 5 paths, repeats included. The choices were of these sorts: at the reacting atom; at its neighbour. One of the lowest paths was then tried in DFT. A lower path, or another reaction altogether, may exist. Any barrier between the gas and the path's start wasn't searched for in DFT. Beside those counts, a second search from 23 new starts, with another learned potential, offered DFT no further path. Paths that begin after some other reaction were refused.", "clusters": "A value “on a cluster” is the slab's in HSE06-D3(BJ), plus the named method's less HSE06-D3(BJ)'s on H13GeSi4, which is cut from each structure around the reacting atoms, with H on its 9 cut bonds. A gas is its own cluster. Those runs are PySCF's, all-electron and scalar-relativistic (X2C), with density fitting and no counterpoise correction. The functionals are in x2c-TZVPPall with added diffuse functions, and the VV10 and rVV10 terms are evaluated on densities that were converged without them. CCSD(T) is on restricted Hartree–Fock orbitals in x2c-TZVPPall, with a frozen core, and without the empty natural orbitals that MP2 and HSE06 hardly fill. MP2 adds those orbitals and the step to x2c-QZVPPall with diffuse functions, without extrapolating. Whatever the cluster leaves out, such as most of a molecule's binding by dispersion, stays the hybrid's. As a test of the cut, the change from r²SCAN+rVV10 to HSE06-D3(BJ) in the reaction energy differs by 0.02 eV between cluster and slab, or 2% of that value. In six steps of deposition, ωB97M-V's values on a cluster lay a mean 0.07 eV (6%) from its values on the whole slab in our DFT code, mostly binding more, and 0.19 eV (25%) for one adsorption.", "zero_point_terms": "They are harmonic, from the vibrations of 9 atoms at and around the reacting bonds, with all the others held. DFT's are from central differences of 0.03 Å, which soften the turning of an X–H, so that a free H₂'s or HF's reads up to about 200i cm⁻¹. "}, "known_errors": ["For five abstractions of H from silanes and germane by H or Br atoms in the gas, whose measured activation energies are 0.03 to 0.22 eV, r²SCAN+rVV10 and HSE06-D3(BJ) gave no barrier, and CCSD(T) on r²SCAN+rVV10's paths was 67% too low, so all missed our mark. The highest step of one atom's removal didn't predict the measured activation energies of eight whole etches of Si and SiO₂, and missed our mark. Three of those, all by halogens or their atoms, had a stage for which no path to a stable product was found, and the other five were off by 0.8 eV on average (about 80%). These checks, and any counts of repeated searches, are from calculations in our DFT code, another code. The quickest 26 of 28 steps that were searched afresh in both codes had the same sort of outcome, though in one a search found only a part of the path. Their r²SCAN+rVV10 barriers and other energies differed by a mean 0.018 eV (under 2%), and by at most 0.05 eV but for two reaction energies (0.13 and 0.28 eV), whose searches probably found different products. The other 2 weren't compared.", "In a random 44 steps with a whole barrier, a harder search from another seed moved that by a mean 0.04 eV (3%), and lowered no highest saddle by over 0.05 eV, but in two it found only a barrier 0.3 or 0.5 eV (5 or 48%) higher. Of eight with a partial or stray path, it lowered one by 1.05 eV (75% of those barriers' mean). Of 11 with no barrier, it gave a saddle in one. ", "Energies are electronic ones, extrapolated to no smearing, with no zero-point, thermal or entropy terms and no spin–orbit coupling. They hold for this slab and coverage, and the slab's size wasn't varied for this case.", "A surface that earlier steps prepared may not be in its lowest form. ", "Only this bond was searched, so the etchant may react more easily at another. "], "doubts": ["Semilocal DFT spreads an unpaired electron too widely, which usually lowers a radical's barriers, and can remove them.", "The alloy is one random arrangement, with each layer half Ge and every dimer Si–Ge, whereas Ge gathers at a real face."], "reacting_bonds": {"mechanism_searched": "A search for the cleavage of just this bond found no path from the whole etchant and surface. So this one asked only for the radical's binding to either of its atoms, and the equation tells what followed. A further try then did find a path for that cleavage, which has a record of its own.", "how_the_search_began": "at its neighbour", "bonds_to_form": ["Si43–H83"]}, "outcome": "No barrier was found along this path. DFT followed it downhill to the reacted state. It starts 0.08 eV below the reactants apart, with the gas's nearest atom 2.4 Å from one of the surface's.", "values": [{"quantity": "barrier from the path's start to its end", "definition": "No saddle was found, in r²SCAN+rVV10. The other methods didn't test that.", "eV": {"r²SCAN+rVV10": 0.0}}, {"quantity": "reaction energy", "definition": "The energy of the path's end less that of the reactants apart. It's negative where the step releases energy. The product is the minimum in which this path ends, and may not be the lowest.", "eV": {"r²SCAN+rVV10": -0.76, "CCSD(T) on a cluster": -0.5, "HSE06-D3(BJ)": -0.61, "rev-vdW-DF2": -0.89, "RPBE": -0.64, "ωB97M-V on a cluster": -0.53}, "agreement": "The slab's 3 methods with dispersion agree on the sign, and span 0.28 eV, or 37% of r²SCAN+rVV10's value. RPBE, without dispersion, has the same sign as r²SCAN+rVV10.", "zero_point_term_to_add_eV": {"r²SCAN+rVV10": 0.14}}], "states": {"about": "All of these are r²SCAN+rVV10's, unless a key names another method. An atom's number is its place in the cell, and a bonded neighbour is any atom within about 1.3 times the sum of the covalent radii, which at a saddle can be a mere contact. Energies count from the surface before the step, with any arriving gas far away. Stiff vibrations are the harmonic ones above 1300 cm⁻¹, of the atoms around the reacting bonds alone. An atom's moment is that within its Voronoi cell. A slab's gap and edges are those of the whole thin slab at its k-points, surface states and underside included, so they aren't the material's own. Those points omit Γ, so they can overstate even the slab's gap, and serve only to compare states. The dipole is the whole cell's, and is positive where its positive end is on top. Bader's charges are left out where their basins were doubtful, and on a slab with covalent bonds between like atoms, where their signs can mislead. Hirshfeld's are on another scale, and are usually several times smaller. ", "in_order": [{"state": "the surface before the step", "is": "a minimum", "stiff_vibrations_per_cm": [2063, 2106, 2157], "bonded_neighbours_Å": {"Si43": "Si51 2.35, Si35 2.37, Si34 2.38, Ge54 2.39"}, "hirshfeld_charges_e": {"Si43": 0.0}, "gap_eV": {"r²SCAN+rVV10": 1.76, "HSE06-D3(BJ)": 2.15}, "band_edges_from_the_vacuum_eV": {"r²SCAN+rVV10": {"highest_filled": -5.07, "lowest_empty": -3.31}, "HSE06-D3(BJ)": {"highest_filled": -5.28, "lowest_empty": -3.13}}, "dipole_e_Å": 0.01}, {"state": "the arriving gas", "is": "an atom of H", "bonded_neighbours_Å": {"H83": "none"}, "hirshfeld_charges_e": {"H83": 0.0}, "moments_muB": {"molecule": 1.0, "H83": 1.0}}, {"state": "the path's start", "is": "no minimum, but the point from which DFT's free relaxation began, as the potential's search placed it", "energy_eV": -0.08, "lengths_Å": {"Si43–H83": 4.05}}, {"state": "the path's end", "is": "a minimum", "energy_eV": -0.76, "lengths_Å": {"Si43–H83": 1.57}, "stiff_vibrations_per_cm": [1653, 2071, 2102, 2158], "bonded_neighbours_Å": {"Si43": "H83 1.57, Si51 2.39, Si34 2.39, Si35 2.64, Ge54 2.39", "H83": "Si43 1.57"}, "hirshfeld_charges_e": {"Si43": 0.01, "H83": -0.07}, "moments_muB": {"cell": 1.0, "Si35": 0.27, "H83": 0.2, "Si51": 0.13}, "gap_eV": {"r²SCAN+rVV10": 0.51, "HSE06-D3(BJ)": 0.83}, "dipole_e_Å": -0.03}]}, "structures": {"about": "Positions in Å of the reacting groups and the atoms that hold them, with the vacuum along +z. The minima and saddles are r²SCAN+rVV10's. The slab is periodic in its plane, so two bonded atoms may be printed a cell apart.", "the path's start": "Si34 5.57 8.31 12.62; Si35 2.72 11.01 12.44; Si43 4.13 9.74 13.85; Si51 4.99 11.52 15.13; Ge54 2.91 8.23 15.25; H83 5.48 8.93 17.59", "the path's end": "Si34 5.57 8.28 12.57; Si35 2.78 10.99 12.50; Si43 4.35 9.62 14.13; Si51 4.93 11.67 15.21; Ge54 2.89 8.17 15.33; H83 5.56 9.26 15.07"}, "run_times": ["search for the lowest product with the learned potential PET-MAD and D3(BJ), 2 runs (82 to 83 atoms): 190 to 235 s each on 16 vCPUs (AMD EPYC).", "relaxations with the learned potential PET-MAD and D3(BJ) (82 atoms): 143 s on 8 vCPUs (AMD EPYC).", "search for the step's paths with the learned potential PET-MAD and D3(BJ), 2 runs (83 atoms): 402 to 3,874 s each on 16 vCPUs (AMD EPYC).", "starts for a second search with the learned potential PET-MAD and D3(BJ), 2 runs (83 atoms): 169 to 191 s each on 8 vCPUs (AMD EPYC).", "searches for saddles and their ends with a learned potential, and not DFT, 2 runs (83 atoms): 18 to 141 s each on one shared H100.", "single points of a molecule or a capped cluster in HSE06-D3(BJ), ωB97M-V, r²SCAN+rVV10, in a triple-zeta basis, in PySCF, 5 runs (1 to 21 atoms): 7 to 436 s each on 8 vCPUs (AMD EPYC, Intel Xeon).", "CCSD(T) of a molecule or a capped cluster in a triple-zeta basis, with MP2 in a quadruple-zeta one, in PySCF, 2 runs (1 to 17 atoms): 4 to 177 s each on 8 vCPUs (AMD EPYC).", "CCSD(T) of a molecule or a capped cluster in a triple-zeta basis, with MP2 in a quadruple-zeta one, in PySCF, 2 runs (18 to 20 atoms): 550 to 1,369 s each on 16 vCPUs (AMD EPYC, Intel Xeon).", "search for open lines to the bond with the learned potential PET-MAD and D3(BJ) (83 atoms): 312 s on 16 vCPUs (AMD EPYC).", "first guesses at the step's saddles with the learned potential PET-MAD and D3(BJ) (83 atoms): 164 s on 16 vCPUs (AMD EPYC).", "relaxations with a learned potential, and not DFT (83 atoms): 18 s on one shared H100.", "checks of the proposed structures with the learned potential PET-MAD and D3(BJ) (83 atoms): 27 s on 8 vCPUs (Intel Xeon).", "search for an intact product with the learned potential PET-MAD and D3(BJ) (83 atoms): 300 s on 16 vCPUs (Intel Xeon).", "CCSD(T) of a molecule or a capped cluster in a triple-zeta basis, with MP2 in a quadruple-zeta one, in PySCF, in which at least one calculation stopped for want of memory (21 atoms): 172 s on 16 vCPUs (AMD EPYC).", "CCSD(T) of a molecule or a capped cluster in a triple-zeta basis, with MP2 in a quadruple-zeta one, in PySCF (21 atoms): 2,346 s on 32 vCPUs (AMD EPYC)."]}